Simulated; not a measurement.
{"material": "amorphous Lu₂Si₂O₇ on 4H-SiC", "family": "amorphous insulators on GaN and silicon carbide", "design": {"channel": "4H-SiC", "host": "Si", "guest": "Lu", "share": 0.5, "nitrogen": 0}, "what": "one periodic stack of amorphous Lu₂Si₂O₇ and 4H-SiC(0001), with two interfaces", "formula": "Lu18C120H24O75Si138", "method": "Quenched from the melt with the learned potential PET-MAD, and partly relaxed in r²SCAN with the channel's inner planes held. The barriers use this stack's line-up, HSE06 edges for the channel, and dielectric-dependent PBE0 edges for the vibrating glass. The channel is two mirrored halves, whose backs are capped with hydrogen and face each other across a gap.", "check_against_measurements": {"summary": "Barriers for holes were compared with 18 photoemission values from three groups, mostly of simple oxides on GaN. A change of insulator within one group's values was 0.63 eV off, against 1.03 eV for predicting no change, but among the metal oxides alone it was hardly better than predicting no change. Barriers for electrons failed the same check (1.6 eV off, no better than no change), and oxynitrides, the interface's own dipole and the other properties are unchecked.", "properties": {"barrier for holes": {"bar": "missed, with an error in a change of 0.63 eV, where 0.5 was allowed and predicting no change gives 1.03", "least_change_taken_as_resolved": "0.65 eV"}}, "failed": {"barrier for electrons": "an error in a change of 1.63 eV, against a bar of 0.50 and 1.60 for predicting no change"}}, "known_limit": "Against 12 measured cases on GaN and SiC, ten of this method's conduction edges were within about 0.8 eV, as often high as low. MgO's was about 3 eV too low, and that of an oxide of Al and Ti 1.5 eV too high. So a change in the barrier for electrons between insulators was no better than predicting none.", "caveats": ["By our own rule, a cell is partly crystallised if its cations' strongest Bragg peak is over half a perfect crystal's. Glassy ones have 0.15 to 0.4 of it, and some lie between.", "The hybrid's gaps of these glasses can miss those of real films by about 2 eV either way. Silica's is 9.9 eV against a measured 8.9 (Afanas'ev and Stesmans, 2000), and MgO's barriers on GaN are 2.3 eV for holes and 0.1 for electrons, against a measured 1.2 and 2.8 (Supardan and colleagues, 2019)."], "against_photoemission": "This very pair wasn't compared. In the check's SiO₂ on 4H-SiC, the insulator's conduction edge over the channel's valence edge is 0.13 eV above one group's measured value, and the barrier for holes is 0.88 eV above one group's measured value. This design may miss by another amount.", "quench_ps": 13.8, "partly_crystallised": false, "strongest_bragg_peak_of_the_cations": 0.185, "barriers_ev": {"electrons": 1.828, "holes": 2.455}, "r2scan_gap_at_one_k_point_ev": 3.013, "largest_force_left_ev_angstrom": 0.456, "structure_from_learned_potential": {"lattice_angstrom": [[9.228, 5.328, 0.0], [-9.228, 5.328, 0.0], [0.0, 0.0, 45.591]], "sites_fractional": [["Si", 0.0003, 0.5055, 0.6007], ["Si", 0.1705, 0.8384, 0.5954], ["Si", 0.0015, 0.0021, 0.6031], ["Si", 0.1681, 0.3369, 0.6013], ["Si", 0.3352, 0.6679, 0.5997], ["Si", 0.3338, 0.1699, 0.6017], ["Si", 0.4978, 0.5008, 0.6008], ["Si", 0.67, 0.8371, 0.6024], ["Si", 0.4961, 0.0009, 0.6002], ["Si", 0.6664, 0.3348, 0.6028], ["Si", 0.837, 0.6702, 0.5997], ["Si", 0.8288, 0.1698, 0.6038], ["C", 0.1678, 0.667, 0.5861], ["C", 0.3347, 0.0055, 0.5855], ["C", 0.1659, 0.1692, 0.5883], ["C", 0.3331, 0.501, 0.5859], ["C", 0.5022, 0.8348, 0.5875], ["C", 0.5012, 0.3362, 0.588], ["C", 0.6682, 0.6688, 0.5886], ["C", 0.8349, 0.0047, 0.5889], ["C", 0.6653, 0.1684, 0.5877], ["C", 0.8336, 0.5019, 0.5872], ["C", 0.0004, 0.8368, 0.586], ["C", 0.9985, 0.336, 0.5895], ["Si", 0.1666, 0.6657, 0.5449], ["Si", 0.3342, 0.0018, 0.5449], ["Si", 0.1663, 0.167, 0.5464], ["Si", 0.3332, 0.4997, 0.5453], ["Si", 0.501, 0.8337, 0.546], ["Si", 0.5001, 0.3336, 0.5463], ["Si", 0.6668, 0.6671, 0.5462], ["Si", 0.8335, 0.0013, 0.5468], ["Si", 0.6666, 0.1669, 0.5464], ["Si", 0.8331, 0.4999, 0.5458], ["Si", 0.9994, 0.8343, 0.5451], ["Si", 0.9992, 0.3334, 0.5466], ["C", 0.1667, 0.5, 0.5322], ["C", 0.3333, 0.8333, 0.5322], ["C", 0.1667, 1.0, 0.5322], ["C", 0.3333, 0.3333, 0.5322], ["C", 0.5, 0.6667, 0.5322], ["C", 0.5, 0.1667, 0.5322], ["C", 0.6667, 0.5, 0.5322], ["C", 0.8333, 0.8333, 0.5322], ["C", 0.6667, 1.0, 0.5322], ["C", 0.8333, 0.3333, 0.5322], ["C", 0.0, 0.6667, 0.5322], ["C", 0.0, 0.1667, 0.5322], ["Si", 0.1667, 0.5, 0.4906], ["Si", 0.3333, 0.8333, 0.4906], ["Si", 0.1667, 1.0, 0.4906], ["Si", 0.3333, 0.3333, 0.4906], ["Si", 0.5, 0.6667, 0.4906], ["Si", 0.5, 0.1667, 0.4906], ["Si", 0.6667, 0.5, 0.4906], ["Si", 0.8333, 0.8333, 0.4906], ["Si", 0.6667, 1.0, 0.4906], ["Si", 0.8333, 0.3333, 0.4906], ["Si", 0.0, 0.6667, 0.4906], ["Si", 0.0, 0.1667, 0.4906], ["C", 0.1667, 0.6667, 0.4768], ["C", 0.3333, 0.0, 0.4768], ["C", 0.1667, 0.1667, 0.4768], ["C", 0.3333, 0.5, 0.4768], ["C", 0.5, 0.8333, 0.4768], ["C", 0.5, 0.3333, 0.4768], ["C", 0.6667, 0.6667, 0.4768], ["C", 0.8333, 0.0, 0.4768], ["C", 0.6667, 0.1667, 0.4768], ["C", 0.8333, 0.5, 0.4768], ["C", 0.0, 0.8333, 0.4768], ["C", 0.0, 0.3333, 0.4768], ["Si", 0.1667, 0.6667, 0.4354], ["Si", 0.3333, 0.0, 0.4354], ["Si", 0.1667, 0.1667, 0.4354], ["Si", 0.3333, 0.5, 0.4354], ["Si", 0.5, 0.8333, 0.4354], ["Si", 0.5, 0.3333, 0.4354], ["Si", 0.6667, 0.6667, 0.4354], ["Si", 0.8333, 0.0, 0.4354], ["Si", 0.6667, 0.1667, 0.4354], ["Si", 0.8333, 0.5, 0.4354], ["Si", 0.0, 0.8333, 0.4354], ["Si", 0.0, 0.3333, 0.4354], ["C", 1.0, 0.5, 0.4217], ["C", 0.1667, 0.8333, 0.4217], ["C", 0.0, 0.0, 0.4217], ["C", 0.1667, 0.3333, 0.4217], ["C", 0.3333, 0.6667, 0.4217], ["C", 0.3333, 0.1667, 0.4217], ["C", 0.5, 0.5, 0.4217], ["C", 0.6667, 0.8333, 0.4217], ["C", 0.5, 1.0, 0.4217], ["C", 0.6667, 0.3333, 0.4217], ["C", 0.8333, 0.6667, 0.4217], ["C", 0.8333, 0.1667, 0.4217], ["Si", 1.0, 0.5, 0.3802], ["Si", 0.1667, 0.8333, 0.3802], ["Si", 0.0, 0.0, 0.3802], ["Si", 0.1667, 0.3333, 0.3802], ["Si", 0.3333, 0.6667, 0.3802], ["Si", 0.3333, 0.1667, 0.3802], ["Si", 0.5, 0.5, 0.3802], ["Si", 0.6667, 0.8333, 0.3802], ["Si", 0.5, 1.0, 0.3802], ["Si", 0.6667, 0.3333, 0.3802], ["Si", 0.8333, 0.6667, 0.3802], ["Si", 0.8333, 0.1667, 0.3802], ["C", 0.1667, 0.6667, 0.3663], ["C", 0.3333, 0.0, 0.3663], ["C", 0.1667, 0.1667, 0.3663], ["C", 0.3333, 0.5, 0.3663], ["C", 0.5, 0.8333, 0.3663], ["C", 0.5, 0.3333, 0.3663], ["C", 0.6667, 0.6667, 0.3663], ["C", 0.8333, 0.0, 0.3663], ["C", 0.6667, 0.1667, 0.3663], ["C", 0.8333, 0.5, 0.3663], ["C", 0.0, 0.8333, 0.3663], ["C", 0.0, 0.3333, 0.3663], ["H", 0.1667, 0.6667, 0.3429], ["H", 0.3333, 0.0, 0.3429], ["H", 0.1667, 0.1667, 0.3429], ["H", 0.3333, 0.5, 0.3429], ["H", 0.5, 0.8333, 0.3429], ["H", 0.5, 0.3333, 0.3429], ["H", 0.6667, 0.6667, 0.3429], ["H", 0.8333, 0.0, 0.3429], ["H", 0.6667, 0.1667, 0.3429], ["H", 0.8333, 0.5, 0.3429], ["H", 0.0, 0.8333, 0.3429], ["H", 0.0, 0.3333, 0.3429], ["Si", 0.996, 0.5019, 0.0015], ["Si", 0.1673, 0.8368, 0.9979], ["Si", 0.9973, 0.0021, 0.0012], ["Si", 0.1633, 0.3331, 0.0015], ["Si", 0.3284, 0.6693, 0.9994], ["Si", 0.3282, 0.1648, 0.9981], ["Si", 0.498, 0.5021, 0.9995], ["Si", 0.6671, 0.837, 0.9976], ["Si", 0.4982, 0.002, 0.9986], ["Si", 0.6643, 0.3349, 0.0007], ["Si", 0.8307, 0.667, 0.0009], ["Si", 0.8307, 0.168, 0.0016], ["C", 0.1637, 0.6687, 0.0136], ["C", 0.3324, 0.0015, 0.0133], ["C", 0.1647, 0.1671, 0.0143], ["C", 0.3309, 0.5018, 0.0129], ["C", 0.4987, 0.834, 0.0124], ["C", 0.4962, 0.3336, 0.0126], ["C", 0.6646, 0.669, 0.013], ["C", 0.8306, 0.0009, 0.0143], ["C", 0.6647, 0.1684, 0.0135], ["C", 0.8298, 0.5011, 0.0153], ["C", 0.9985, 0.835, 0.0128], ["C", 0.9979, 0.3356, 0.0146], ["Si", 0.1666, 0.6677, 0.0551], ["Si", 0.3331, 0.0002, 0.0546], ["Si", 0.1665, 0.1664, 0.0554], ["Si", 0.3331, 0.5005, 0.055], ["Si", 0.4998, 0.8335, 0.0544], ["Si", 0.4991, 0.3331, 0.0547], ["Si", 0.6662, 0.6673, 0.0549], ["Si", 0.8325, 0.9997, 0.0554], ["Si", 0.666, 0.1668, 0.0552], ["Si", 0.8326, 0.5001, 0.0559], ["Si", 0.0002, 0.8338, 0.0549], ["Si", 0.9996, 0.3337, 0.0558], ["C", 0.1667, 0.5, 0.0689], ["C", 0.3333, 0.8333, 0.0689], ["C", 0.1667, 1.0, 0.0689], ["C", 0.3333, 0.3333, 0.0689], ["C", 0.5, 0.6667, 0.0689], ["C", 0.5, 0.1667, 0.0689], ["C", 0.6667, 0.5, 0.0689], ["C", 0.8333, 0.8333, 0.0689], ["C", 0.6667, 1.0, 0.0689], ["C", 0.8333, 0.3333, 0.0689], ["C", 0.0, 0.6667, 0.0689], ["C", 0.0, 0.1667, 0.0689], ["Si", 0.1667, 0.5, 0.1105], ["Si", 0.3333, 0.8333, 0.1105], ["Si", 0.1667, 1.0, 0.1105], ["Si", 0.3333, 0.3333, 0.1105], ["Si", 0.5, 0.6667, 0.1105], ["Si", 0.5, 0.1667, 0.1105], ["Si", 0.6667, 0.5, 0.1105], ["Si", 0.8333, 0.8333, 0.1105], ["Si", 0.6667, 1.0, 0.1105], ["Si", 0.8333, 0.3333, 0.1105], ["Si", 0.0, 0.6667, 0.1105], ["Si", 0.0, 0.1667, 0.1105], ["C", 0.1667, 0.6667, 0.1243], ["C", 0.3333, 0.0, 0.1243], ["C", 0.1667, 0.1667, 0.1243], ["C", 0.3333, 0.5, 0.1243], ["C", 0.5, 0.8333, 0.1243], ["C", 0.5, 0.3333, 0.1243], ["C", 0.6667, 0.6667, 0.1243], ["C", 0.8333, 0.0, 0.1243], ["C", 0.6667, 0.1667, 0.1243], ["C", 0.8333, 0.5, 0.1243], ["C", 0.0, 0.8333, 0.1243], ["C", 0.0, 0.3333, 0.1243], ["Si", 0.1667, 0.6667, 0.1657], ["Si", 0.3333, 0.0, 0.1657], ["Si", 0.1667, 0.1667, 0.1657], ["Si", 0.3333, 0.5, 0.1657], ["Si", 0.5, 0.8333, 0.1657], ["Si", 0.5, 0.3333, 0.1657], ["Si", 0.6667, 0.6667, 0.1657], ["Si", 0.8333, 0.0, 0.1657], ["Si", 0.6667, 0.1667, 0.1657], ["Si", 0.8333, 0.5, 0.1657], ["Si", 0.0, 0.8333, 0.1657], ["Si", 0.0, 0.3333, 0.1657], ["C", 1.0, 0.5, 0.1794], ["C", 0.1667, 0.8333, 0.1794], ["C", 0.0, 0.0, 0.1794], ["C", 0.1667, 0.3333, 0.1794], ["C", 0.3333, 0.6667, 0.1794], ["C", 0.3333, 0.1667, 0.1794], ["C", 0.5, 0.5, 0.1794], ["C", 0.6667, 0.8333, 0.1794], ["C", 0.5, 1.0, 0.1794], ["C", 0.6667, 0.3333, 0.1794], ["C", 0.8333, 0.6667, 0.1794], ["C", 0.8333, 0.1667, 0.1794], ["Si", 1.0, 0.5, 0.2209], ["Si", 0.1667, 0.8333, 0.2209], ["Si", 0.0, 0.0, 0.2209], ["Si", 0.1667, 0.3333, 0.2209], ["Si", 0.3333, 0.6667, 0.2209], ["Si", 0.3333, 0.1667, 0.2209], ["Si", 0.5, 0.5, 0.2209], ["Si", 0.6667, 0.8333, 0.2209], ["Si", 0.5, 1.0, 0.2209], ["Si", 0.6667, 0.3333, 0.2209], ["Si", 0.8333, 0.6667, 0.2209], ["Si", 0.8333, 0.1667, 0.2209], ["C", 0.1667, 0.6667, 0.2347], ["C", 0.3333, 0.0, 0.2347], ["C", 0.1667, 0.1667, 0.2347], ["C", 0.3333, 0.5, 0.2347], ["C", 0.5, 0.8333, 0.2347], ["C", 0.5, 0.3333, 0.2347], ["C", 0.6667, 0.6667, 0.2347], ["C", 0.8333, 0.0, 0.2347], ["C", 0.6667, 0.1667, 0.2347], ["C", 0.8333, 0.5, 0.2347], ["C", 0.0, 0.8333, 0.2347], ["C", 0.0, 0.3333, 0.2347], ["H", 0.1667, 0.6667, 0.2582], ["H", 0.3333, 0.0, 0.2582], ["H", 0.1667, 0.1667, 0.2582], ["H", 0.3333, 0.5, 0.2582], ["H", 0.5, 0.8333, 0.2582], ["H", 0.5, 0.3333, 0.2582], ["H", 0.6667, 0.6667, 0.2582], ["H", 0.8333, 0.0, 0.2582], ["H", 0.6667, 0.1667, 0.2582], ["H", 0.8333, 0.5, 0.2582], ["H", 0.0, 0.8333, 0.2582], ["H", 0.0, 0.3333, 0.2582], ["O", 0.7767, 0.4958, 0.8618], ["O", 0.1999, 0.1147, 0.8898], ["O", 0.3233, 0.5218, 0.9202], ["O", 0.0135, 0.5272, 0.7032], ["Si", 0.4761, 0.518, 0.9293], ["O", 0.1393, 0.3141, 0.9655], ["Lu", 0.188, 0.2976, 0.8949], ["Si", 0.117, 0.2719, 0.7621], ["O", 0.3315, 0.6495, 0.6358], ["O", 0.0638, 0.7748, 0.6785], ["O", 0.6644, 0.8327, 0.7681], ["Lu", 0.8534, 0.8531, 0.6712], ["O", 0.6808, 0.3447, 0.6378], ["O", 0.001, 0.986, 0.6384], ["O", 0.9725, 0.4996, 0.9657], ["Si", 0.4675, 0.6383, 0.7052], ["Lu", 0.0595, 0.7337, 0.7243], ["O", 0.6616, 0.5793, 0.7489], ["O", 0.2056, 0.8376, 0.8632], ["Si", 0.7189, 0.5996, 0.7152], ["O", 0.9663, 0.2221, 0.8632], ["Lu", 0.1011, 0.3849, 0.8306], ["O", 0.8364, 0.2563, 0.714], ["O", 0.1318, 0.6073, 0.9135], ["O", 0.7403, 0.97, 0.8957], ["O", 0.2328, 0.056, 0.8184], ["Lu", 0.5691, 0.0029, 0.9215], ["O", 0.4419, 0.3758, 0.9108], ["O", 0.6179, 0.6458, 0.6949], ["O", 0.8709, 0.7535, 0.7146], ["Lu", 0.2166, 0.0012, 0.93], ["O", 0.4115, 0.7875, 0.9107], ["O", 0.2779, 0.8052, 0.7254], ["O", 0.6841, 0.8462, 0.9622], ["Si", 0.9691, 0.4041, 0.7281], ["O", 0.4341, 0.1661, 0.7419], ["O", 0.2027, 0.7956, 0.805], ["O", 0.3925, 0.7639, 0.8383], ["O", 0.2273, 0.2267, 0.7462], ["Lu", 0.817, 0.3744, 0.6735], ["O", 0.0014, 0.5374, 0.6385], ["O", 0.6844, 0.3565, 0.9644], ["O", 0.9932, 0.0208, 0.9643], ["O", 0.5309, 0.5977, 0.7969], ["O", 0.1009, 0.3857, 0.7396], ["Lu", 0.992, 0.6521, 0.8878], ["Lu", 0.6002, 0.8317, 0.8175], ["O", 0.7116, 0.0417, 0.8399], ["Lu", 0.78, 0.0331, 0.7381], ["O", 0.987, 0.824, 0.91], ["Lu", 0.2934, 0.0027, 0.666], ["Si", 0.2807, 0.6526, 0.9291], ["O", 0.8481, 0.1687, 0.9653], ["O", 0.4439, 0.6127, 0.74], ["O", 0.2009, 0.0245, 0.7069], ["Si", 0.257, 0.098, 0.7383], ["Si", 0.7967, 0.1021, 0.8716], ["O", 0.1687, 0.8266, 0.6315], ["Lu", 0.6061, 0.3262, 0.8985], ["Lu", 0.6067, 0.5048, 0.8318], ["O", 0.9168, 0.4796, 0.7551], ["Si", 0.3322, 0.5067, 0.6494], ["O", 0.312, 0.1597, 0.963], ["Lu", 0.6438, 0.9942, 0.6634], ["Lu", 0.3189, 0.0742, 0.8612], ["O", 0.4753, 0.5056, 0.6366], ["Si", 0.5762, 0.6549, 0.764], ["Si", 0.994, 0.1724, 0.9529], ["O", 0.3383, 0.5215, 0.6848], ["O", 0.815, 0.493, 0.9178], ["O", 0.9951, 0.1637, 0.9189], ["O", 0.5102, 0.0121, 0.9636], ["O", 0.1793, 0.3497, 0.7925], ["O", 0.602, 0.6564, 0.9121], ["O", 0.3319, 0.162, 0.6368], ["O", 0.4956, 0.802, 0.6984], ["O", 0.1691, 0.8422, 0.9628], ["Si", 0.5259, 0.1134, 0.761], ["O", 0.7205, 0.1976, 0.8847], ["O", 0.476, 0.9872, 0.6354], ["Si", 0.8121, 0.3859, 0.7826], ["O", 0.288, 0.4475, 0.8593], ["O", 0.828, 0.6476, 0.9645], ["O", 0.4781, 0.0241, 0.6902], ["O", 0.1841, 0.9586, 0.7623], ["Si", 0.4372, 0.901, 0.7148], ["Si", 0.2558, 0.9617, 0.795], ["O", 0.4958, 0.5084, 0.9637], ["O", 0.5482, 0.9921, 0.7422], ["O", 0.7923, 0.9805, 0.6947], ["O", 0.1025, 0.5789, 0.8442], ["O", 0.6792, 0.8413, 0.6387], ["O", 0.8143, 0.1755, 0.6398], ["O", 0.4355, 0.0328, 0.7901], ["O", 0.1872, 0.3635, 0.6374], ["O", 0.7184, 0.4383, 0.8014], ["O", 0.8974, 0.3482, 0.8071], ["Lu", 0.7348, 0.3003, 0.841], ["O", 0.3132, 0.6675, 0.9637], ["Si", 0.2266, 0.743, 0.8378], ["Si", 0.8322, 0.5027, 0.9524], ["Si", 0.0241, 0.6978, 0.6476], ["O", 0.9589, 0.1291, 0.7632], ["O", 0.4374, 0.0872, 0.9052], ["O", 0.6229, 0.7026, 0.8488], ["O", 0.8688, 0.6838, 0.6367], ["Lu", 0.8091, 0.8449, 0.9246], ["Lu", 0.4438, 0.6569, 0.8758], ["O", 0.6918, 0.2281, 0.7682], ["O", 0.7277, 0.4707, 0.7001], ["O", 0.5231, 0.2794, 0.8521]]}, "structure_after_r2scan": {"lattice_angstrom": [[9.228, 5.328, 0.0], [-9.228, 5.328, 0.0], [0.0, 0.0, 45.591]], "sites_fractional": [["Si", 0.002, 0.5006, 0.5996], ["Si", 0.1716, 0.8361, 0.5945], ["Si", 0.0015, 0.998, 0.6029], ["Si", 0.1687, 0.3326, 0.6011], ["Si", 0.3353, 0.6635, 0.6001], ["Si", 0.3343, 0.1653, 0.6025], ["Si", 0.4989, 0.4968, 0.6008], ["Si", 0.6695, 0.8318, 0.602], ["Si", 0.4978, 0.9981, 0.6004], ["Si", 0.6692, 0.3322, 0.6029], ["Si", 0.8416, 0.6665, 0.6], ["Si", 0.8289, 0.1646, 0.6037], ["C", 0.1693, 0.6641, 0.5858], ["C", 0.3368, 0.003, 0.5854], ["C", 0.1668, 0.1656, 0.5885], ["C", 0.3339, 0.498, 0.586], ["C", 0.502, 0.8312, 0.5878], ["C", 0.502, 0.3324, 0.5884], ["C", 0.6707, 0.6649, 0.589], ["C", 0.8347, 0.0006, 0.5888], ["C", 0.6662, 0.1653, 0.5878], ["C", 0.8354, 0.4989, 0.587], ["C", 0.0012, 0.8341, 0.5857], ["C", 0.999, 0.3312, 0.5892], ["Si", 0.1672, 0.6652, 0.5448], ["Si", 0.3348, 0.0019, 0.545], ["Si", 0.1666, 0.1664, 0.5466], ["Si", 0.3333, 0.4993, 0.5454], ["Si", 0.5007, 0.833, 0.5461], ["Si", 0.5002, 0.3327, 0.5466], ["Si", 0.6676, 0.6663, 0.5463], ["Si", 0.8335, 0.0006, 0.5468], ["Si", 0.6666, 0.1663, 0.5464], ["Si", 0.8332, 0.4995, 0.5457], ["Si", 0.9992, 0.8338, 0.5451], ["Si", 0.9992, 0.3323, 0.5464], ["C", 0.1667, 0.5, 0.5322], ["C", 0.3333, 0.8333, 0.5322], ["C", 0.1667, 1.0, 0.5322], ["C", 0.3333, 0.3333, 0.5322], ["C", 0.5, 0.6667, 0.5322], ["C", 0.5, 0.1667, 0.5322], ["C", 0.6667, 0.5, 0.5322], ["C", 0.8333, 0.8333, 0.5322], ["C", 0.6667, 1.0, 0.5322], ["C", 0.8333, 0.3333, 0.5322], ["C", 0.0, 0.6667, 0.5322], ["C", 0.0, 0.1667, 0.5322], ["Si", 0.1667, 0.5, 0.4906], ["Si", 0.3333, 0.8333, 0.4906], ["Si", 0.1667, 1.0, 0.4906], ["Si", 0.3333, 0.3333, 0.4906], ["Si", 0.5, 0.6667, 0.4906], ["Si", 0.5, 0.1667, 0.4906], ["Si", 0.6667, 0.5, 0.4906], ["Si", 0.8333, 0.8333, 0.4906], ["Si", 0.6667, 1.0, 0.4906], ["Si", 0.8333, 0.3333, 0.4906], ["Si", 0.0, 0.6667, 0.4906], ["Si", 0.0, 0.1667, 0.4906], ["C", 0.1667, 0.6667, 0.4768], ["C", 0.3333, 0.0, 0.4768], ["C", 0.1667, 0.1667, 0.4768], ["C", 0.3333, 0.5, 0.4768], ["C", 0.5, 0.8333, 0.4768], ["C", 0.5, 0.3333, 0.4768], ["C", 0.6667, 0.6667, 0.4768], ["C", 0.8333, 0.0, 0.4768], ["C", 0.6667, 0.1667, 0.4768], ["C", 0.8333, 0.5, 0.4768], ["C", 0.0, 0.8333, 0.4768], ["C", 0.0, 0.3333, 0.4768], ["Si", 0.1667, 0.6667, 0.4354], ["Si", 0.3333, 0.0, 0.4354], ["Si", 0.1667, 0.1667, 0.4354], ["Si", 0.3333, 0.5, 0.4354], ["Si", 0.5, 0.8333, 0.4354], ["Si", 0.5, 0.3333, 0.4354], ["Si", 0.6667, 0.6667, 0.4354], ["Si", 0.8333, 0.0, 0.4354], ["Si", 0.6667, 0.1667, 0.4354], ["Si", 0.8333, 0.5, 0.4354], ["Si", 0.0, 0.8333, 0.4354], ["Si", 0.0, 0.3333, 0.4354], ["C", 1.0, 0.5, 0.4217], ["C", 0.1667, 0.8333, 0.4217], ["C", 0.0, 0.0, 0.4217], ["C", 0.1667, 0.3333, 0.4217], ["C", 0.3333, 0.6667, 0.4217], ["C", 0.3333, 0.1667, 0.4217], ["C", 0.5, 0.5, 0.4217], ["C", 0.6667, 0.8333, 0.4217], ["C", 0.5, 1.0, 0.4217], ["C", 0.6667, 0.3333, 0.4217], ["C", 0.8333, 0.6667, 0.4217], ["C", 0.8333, 0.1667, 0.4217], ["Si", 1.0, 0.5, 0.3802], ["Si", 0.1667, 0.8333, 0.3802], ["Si", 0.0, 0.0, 0.3802], ["Si", 0.1667, 0.3333, 0.3802], ["Si", 0.3333, 0.6667, 0.3802], ["Si", 0.3333, 0.1667, 0.3802], ["Si", 0.5, 0.5, 0.3802], ["Si", 0.6667, 0.8333, 0.3802], ["Si", 0.5, 1.0, 0.3802], ["Si", 0.6667, 0.3333, 0.3802], ["Si", 0.8333, 0.6667, 0.3802], ["Si", 0.8333, 0.1667, 0.3802], ["C", 0.1667, 0.6667, 0.3663], ["C", 0.3333, 0.0, 0.3663], ["C", 0.1667, 0.1667, 0.3663], ["C", 0.3333, 0.5, 0.3663], ["C", 0.5, 0.8333, 0.3663], ["C", 0.5, 0.3333, 0.3663], ["C", 0.6667, 0.6667, 0.3663], ["C", 0.8333, 0.0, 0.3663], ["C", 0.6667, 0.1667, 0.3663], ["C", 0.8333, 0.5, 0.3663], ["C", 0.0, 0.8333, 0.3663], ["C", 0.0, 0.3333, 0.3663], ["H", 0.1667, 0.6667, 0.3429], ["H", 0.3333, 0.0, 0.3429], ["H", 0.1667, 0.1667, 0.3429], ["H", 0.3333, 0.5, 0.3429], ["H", 0.5, 0.8333, 0.3429], ["H", 0.5, 0.3333, 0.3429], ["H", 0.6667, 0.6667, 0.3429], ["H", 0.8333, 0.0, 0.3429], ["H", 0.6667, 0.1667, 0.3429], ["H", 0.8333, 0.5, 0.3429], ["H", 0.0, 0.8333, 0.3429], ["H", 0.0, 0.3333, 0.3429], ["Si", 0.998, 0.5017, 0.002], ["Si", 0.1678, 0.8352, 0.9984], ["Si", 0.9976, 0.0025, 0.0008], ["Si", 0.1641, 0.3327, 0.0022], ["Si", 0.329, 0.665, 0.9994], ["Si", 0.3307, 0.1671, 0.9999], ["Si", 0.4994, 0.5003, 0.0004], ["Si", 0.6652, 0.8372, 0.9979], ["Si", 0.4944, 0.9999, 0.9991], ["Si", 0.6659, 0.3351, 0.0011], ["Si", 0.8314, 0.6667, 0.0011], ["Si", 0.8326, 0.1677, 0.0005], ["C", 0.1657, 0.6677, 0.0136], ["C", 0.3316, 0.0009, 0.0141], ["C", 0.1645, 0.1663, 0.0147], ["C", 0.3323, 0.5003, 0.0135], ["C", 0.4972, 0.833, 0.0123], ["C", 0.499, 0.334, 0.0138], ["C", 0.6657, 0.6699, 0.0129], ["C", 0.8306, 0.0004, 0.014], ["C", 0.6648, 0.1663, 0.0127], ["C", 0.8314, 0.5015, 0.0154], ["C", 0.9989, 0.8349, 0.0125], ["C", 0.9976, 0.3346, 0.0147], ["Si", 0.167, 0.6673, 0.055], ["Si", 0.3329, 0.9999, 0.055], ["Si", 0.1663, 0.166, 0.0556], ["Si", 0.3332, 0.5002, 0.0552], ["Si", 0.4994, 0.8331, 0.0544], ["Si", 0.4996, 0.333, 0.0552], ["Si", 0.6666, 0.6676, 0.0548], ["Si", 0.8325, 0.9998, 0.0552], ["Si", 0.6662, 0.1663, 0.0549], ["Si", 0.8328, 0.5004, 0.056], ["Si", 0.0, 0.8339, 0.0547], ["Si", 0.9993, 0.3334, 0.0557], ["C", 0.1667, 0.5, 0.0689], ["C", 0.3333, 0.8333, 0.0689], ["C", 0.1667, 1.0, 0.0689], ["C", 0.3333, 0.3333, 0.0689], ["C", 0.5, 0.6667, 0.0689], ["C", 0.5, 0.1667, 0.0689], ["C", 0.6667, 0.5, 0.0689], ["C", 0.8333, 0.8333, 0.0689], ["C", 0.6667, 1.0, 0.0689], ["C", 0.8333, 0.3333, 0.0689], ["C", 0.0, 0.6667, 0.0689], ["C", 0.0, 0.1667, 0.0689], ["Si", 0.1667, 0.5, 0.1105], ["Si", 0.3333, 0.8333, 0.1105], ["Si", 0.1667, 1.0, 0.1105], ["Si", 0.3333, 0.3333, 0.1105], ["Si", 0.5, 0.6667, 0.1105], ["Si", 0.5, 0.1667, 0.1105], ["Si", 0.6667, 0.5, 0.1105], ["Si", 0.8333, 0.8333, 0.1105], ["Si", 0.6667, 1.0, 0.1105], ["Si", 0.8333, 0.3333, 0.1105], ["Si", 0.0, 0.6667, 0.1105], ["Si", 0.0, 0.1667, 0.1105], ["C", 0.1667, 0.6667, 0.1243], ["C", 0.3333, 0.0, 0.1243], ["C", 0.1667, 0.1667, 0.1243], ["C", 0.3333, 0.5, 0.1243], ["C", 0.5, 0.8333, 0.1243], ["C", 0.5, 0.3333, 0.1243], ["C", 0.6667, 0.6667, 0.1243], ["C", 0.8333, 0.0, 0.1243], ["C", 0.6667, 0.1667, 0.1243], ["C", 0.8333, 0.5, 0.1243], ["C", 0.0, 0.8333, 0.1243], ["C", 0.0, 0.3333, 0.1243], ["Si", 0.1667, 0.6667, 0.1657], ["Si", 0.3333, 0.0, 0.1657], ["Si", 0.1667, 0.1667, 0.1657], ["Si", 0.3333, 0.5, 0.1657], ["Si", 0.5, 0.8333, 0.1657], ["Si", 0.5, 0.3333, 0.1657], ["Si", 0.6667, 0.6667, 0.1657], ["Si", 0.8333, 0.0, 0.1657], ["Si", 0.6667, 0.1667, 0.1657], ["Si", 0.8333, 0.5, 0.1657], ["Si", 0.0, 0.8333, 0.1657], ["Si", 0.0, 0.3333, 0.1657], ["C", 1.0, 0.5, 0.1794], ["C", 0.1667, 0.8333, 0.1794], ["C", 0.0, 0.0, 0.1794], ["C", 0.1667, 0.3333, 0.1794], ["C", 0.3333, 0.6667, 0.1794], ["C", 0.3333, 0.1667, 0.1794], ["C", 0.5, 0.5, 0.1794], ["C", 0.6667, 0.8333, 0.1794], ["C", 0.5, 1.0, 0.1794], ["C", 0.6667, 0.3333, 0.1794], ["C", 0.8333, 0.6667, 0.1794], ["C", 0.8333, 0.1667, 0.1794], ["Si", 1.0, 0.5, 0.2209], ["Si", 0.1667, 0.8333, 0.2209], ["Si", 0.0, 0.0, 0.2209], ["Si", 0.1667, 0.3333, 0.2209], ["Si", 0.3333, 0.6667, 0.2209], ["Si", 0.3333, 0.1667, 0.2209], ["Si", 0.5, 0.5, 0.2209], ["Si", 0.6667, 0.8333, 0.2209], ["Si", 0.5, 1.0, 0.2209], ["Si", 0.6667, 0.3333, 0.2209], ["Si", 0.8333, 0.6667, 0.2209], ["Si", 0.8333, 0.1667, 0.2209], ["C", 0.1667, 0.6667, 0.2347], ["C", 0.3333, 0.0, 0.2347], ["C", 0.1667, 0.1667, 0.2347], ["C", 0.3333, 0.5, 0.2347], ["C", 0.5, 0.8333, 0.2347], ["C", 0.5, 0.3333, 0.2347], ["C", 0.6667, 0.6667, 0.2347], ["C", 0.8333, 0.0, 0.2347], ["C", 0.6667, 0.1667, 0.2347], ["C", 0.8333, 0.5, 0.2347], ["C", 0.0, 0.8333, 0.2347], ["C", 0.0, 0.3333, 0.2347], ["H", 0.1667, 0.6667, 0.2582], ["H", 0.3333, 0.0, 0.2582], ["H", 0.1667, 0.1667, 0.2582], ["H", 0.3333, 0.5, 0.2582], ["H", 0.5, 0.8333, 0.2582], ["H", 0.5, 0.3333, 0.2582], ["H", 0.6667, 0.6667, 0.2582], ["H", 0.8333, 0.0, 0.2582], ["H", 0.6667, 0.1667, 0.2582], ["H", 0.8333, 0.5, 0.2582], ["H", 0.0, 0.8333, 0.2582], ["H", 0.0, 0.3333, 0.2582], ["O", 0.8283, 0.5188, 0.8613], ["O", 0.2488, 0.0872, 0.8941], ["O", 0.3411, 0.4977, 0.9201], ["O", 0.0227, 0.5066, 0.7028], ["Si", 0.4966, 0.4996, 0.9301], ["O", 0.1429, 0.3158, 0.9665], ["Lu", 0.2227, 0.2666, 0.895], ["Si", 0.1457, 0.2504, 0.7566], ["O", 0.3311, 0.6413, 0.6365], ["O", 0.1109, 0.7539, 0.6778], ["O", 0.6862, 0.8066, 0.7667], ["Lu", 0.8434, 0.8319, 0.6684], ["O", 0.6917, 0.3426, 0.6377], ["O", 0.9945, 0.9771, 0.6381], ["O", 0.9768, 0.5008, 0.9663], ["Si", 0.4753, 0.6044, 0.7055], ["Lu", 0.0814, 0.7236, 0.7228], ["O", 0.7022, 0.568, 0.7462], ["O", 0.2236, 0.7985, 0.8634], ["Si", 0.7335, 0.5706, 0.7112], ["O", 1.0, 0.1934, 0.8599], ["Lu", 0.1496, 0.3421, 0.8268], ["O", 0.8532, 0.2315, 0.7121], ["O", 0.1486, 0.5866, 0.9132], ["O", 0.7737, 0.9724, 0.8987], ["O", 0.2596, 0.0286, 0.8218], ["Lu", 0.6008, 0.9647, 0.9283], ["O", 0.4746, 0.357, 0.9137], ["O", 0.6229, 0.6123, 0.6931], ["O", 0.8855, 0.7214, 0.7059], ["Lu", 0.3088, 0.0153, 0.9356], ["O", 0.4314, 0.7656, 0.9117], ["O", 0.2894, 0.764, 0.7316], ["O", 0.6753, 0.8512, 0.9619], ["Si", 0.9858, 0.3795, 0.7263], ["O", 0.4548, 0.1375, 0.7447], ["O", 0.2083, 0.7627, 0.8059], ["O", 0.4057, 0.7272, 0.8371], ["O", 0.2543, 0.2059, 0.7398], ["Lu", 0.8358, 0.357, 0.6712], ["O", 0.0107, 0.5279, 0.6373], ["O", 0.6889, 0.3574, 0.9651], ["O", 0.9903, 0.0211, 0.9639], ["O", 0.5742, 0.5713, 0.7956], ["O", 0.1236, 0.3645, 0.7358], ["Lu", 0.016, 0.6568, 0.891], ["Lu", 0.6214, 0.7954, 0.8167], ["O", 0.74, 0.984, 0.8412], ["Lu", 0.7957, 0.0148, 0.7378], ["O", 0.9904, 0.813, 0.9098], ["Lu", 0.3073, 0.9867, 0.6652], ["Si", 0.2963, 0.6276, 0.9287], ["O", 0.8519, 0.1673, 0.9636], ["O", 0.4652, 0.5744, 0.7403], ["O", 0.2168, 0.978, 0.7099], ["Si", 0.2792, 0.0704, 0.7394], ["Si", 0.8261, 0.0836, 0.8694], ["O", 0.1718, 0.8256, 0.6303], ["Lu", 0.6393, 0.3054, 0.8966], ["Lu", 0.6451, 0.4785, 0.8325], ["O", 0.9307, 0.4358, 0.7552], ["Si", 0.332, 0.4968, 0.6496], ["O", 0.3264, 0.1683, 0.9648], ["Lu", 0.6454, 0.9806, 0.6643], ["Lu", 0.362, 0.0505, 0.8628], ["O", 0.4753, 0.4983, 0.6365], ["Si", 0.6072, 0.6294, 0.7626], ["Si", 0.0044, 0.1776, 0.9517], ["O", 0.34, 0.4977, 0.685], ["O", 0.8305, 0.4869, 0.9181], ["O", 0.0288, 0.1859, 0.918], ["O", 0.4904, 0.0037, 0.9632], ["O", 0.2218, 0.3231, 0.7869], ["O", 0.6209, 0.6433, 0.9139], ["O", 0.3311, 0.1504, 0.6375], ["O", 0.5016, 0.7671, 0.6999], ["O", 0.1754, 0.8405, 0.9634], ["Si", 0.5422, 0.0763, 0.7629], ["O", 0.7729, 0.2047, 0.8763], ["O", 0.4827, 0.9857, 0.6359], ["Si", 0.8406, 0.3382, 0.7834], ["O", 0.3172, 0.4176, 0.8593], ["O", 0.8298, 0.647, 0.9642], ["O", 0.4733, 0.9814, 0.6922], ["O", 0.2007, 0.9426, 0.7654], ["Si", 0.4405, 0.8607, 0.717], ["Si", 0.2724, 0.9327, 0.797], ["O", 0.5041, 0.5026, 0.9648], ["O", 0.5607, 0.9583, 0.7427], ["O", 0.7901, 0.9561, 0.6944], ["O", 0.1209, 0.5325, 0.8412], ["O", 0.6739, 0.8298, 0.6383], ["O", 0.8144, 0.1645, 0.6401], ["O", 0.4489, 0.9924, 0.7914], ["O", 0.1861, 0.3559, 0.6372], ["O", 0.7736, 0.4081, 0.8054], ["O", 0.9422, 0.3047, 0.8044], ["Lu", 0.8876, 0.3755, 0.8447], ["O", 0.3192, 0.6527, 0.9635], ["Si", 0.241, 0.7058, 0.8371], ["Si", 0.8361, 0.5005, 0.9528], ["Si", 0.0399, 0.6888, 0.6474], ["O", 0.9887, 0.1065, 0.759], ["O", 0.4999, 0.0754, 0.9055], ["O", 0.6354, 0.6655, 0.8492], ["O", 0.8835, 0.6776, 0.6375], ["Lu", 0.8262, 0.8304, 0.9275], ["Lu", 0.4625, 0.6297, 0.8755], ["O", 0.7108, 0.1836, 0.7701], ["O", 0.7284, 0.4313, 0.6983], ["O", 0.5387, 0.2741, 0.8552]]}, "definitions": "The barrier for holes is the channel's valence edge less the insulator's, and that for electrons is the insulator's conduction edge less the channel's. By our own rule, the glass's valence edge passes over one filled level for every 20 anions, which in oxides usually puts it 0.2 to 0.7 eV under the highest, and with nitrogen can put it further. Its conduction edge passes over up to as many empty levels that are spread over fewer than ten atoms.", "run_times": ["r²SCAN and HSE06 on the channel's crystal (8 atoms): 8 s on 16 vCPUs (Intel Xeon).", "melt, quench and vibrations of the glass with PET-MAD, 6 runs (110 atoms): 1,744 to 3,877 s each on 4 vCPUs (AMD EPYC).", "r²SCAN relaxation of the glass in the DFT code, 6 runs (110 atoms): 116 to 485 s each on 16 vCPUs (AMD EPYC, Intel Xeon).", "levels of the glass in the DFT code, once with HSE06 and twice with dielectric-dependent PBE0, 6 runs (110 atoms): 393 to 853 s each on 16 vCPUs (AMD EPYC, Intel Xeon).", "melt and quench of the insulator on the channel with PET-MAD, 10 runs (279 atoms): 1,204 to 2,009 s each on 16 vCPUs (AMD EPYC).", "r²SCAN relaxation of the stack in the DFT code, 10 runs (375 atoms): 224 to 654 s each on 16 vCPUs (AMD EPYC, Intel Xeon)."]}